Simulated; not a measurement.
{"property": "segregation of a dopant, solute or vacancy to a planar fault", "host": "Pt", "host_structure": "fcc", "fault": "coherent twin boundary on (1 1 1)", "guest": "W on a site of Pt", "series": ["Guests on sites of Pt at the coherent twin boundary on (1 1 1) in fcc Pt"], "definition": "A segregation energy is that of the cell with the guest at a site, less that with it at the reference, 9.1 Å from the fault's middle. A negative one means that the fault binds the guest.", "method": "r²SCAN, with plane waves and PAW, in a fixed periodic cell of 192 sites, in which the faults lie 18 Å apart and the guest 9.7 Å from its images. The learned potential PET-MAD, which knows no charge, relaxed 15 starts, with the guest or its neighbours pushed off each site. r²SCAN relaxed every atom, from each ideal site, keeping each start's symmetry. The plane waves faded out smoothly about a cutoff of 570 eV, with Gaussian smearing of 0.2 eV, and energies are taken to zero width. It was relaxed on 4×4×1 k-points, and its energy is on 7×7×2. The DFT code's search for lower electronic states ran on each final structure, on the coarser mesh, and included magnetic ones. PBEsol and RPBE repeated the main sites as single points on r²SCAN's structures, at 330 and 330 eV. The structures were scaled by 0.994 for PBEsol and 1.013 for RPBE, which brings the pure host to that functional's own volume. There is no spin–orbit coupling, and no vibration or temperature. Neighbours are listed out to 3.40 Å, or to 1.22 times the nearest one's distance if that is more.", "known_errors": "No segregation energy has been checked directly. The changes that they imply in an intrinsic fault's energy missed their check against four measured alloys of Cu and Ag, with 5 to 10% of solute: all fell, as measured, but the median error was 75% (8 mJ/m²), and the three of Cu fell too far. Wider or longer cells, or denser k-meshes, moved the energies of ten substitutional solutes in nonmagnetic elemental metals by 0.005 eV (5%) on average, and at most by 0.02. Larger cells weren't tried in compounds. A search with three times the starts and no symmetry changed one of 13 cases drawn at random, none of them an interstitial, by over 0.01 eV. That was Ni in TiN, by 0.06, which can leave its site in several directions. A metal's expansion is an estimate, corrected by the finer mesh's stress and a guessed stiffness, and can differ by 0.05 Å from its relaxed structure's.", "doubts": ["Some of these results are doubtful; see the notes after them."], "segregation_energy_on_the_site_nearest_the_fault's_middle_eV": {"r2SCAN": -0.063, "PBEsol": -0.061, "RPBE": -0.055}, "agreement": "The methods agree on the sign. They span 0.008, or 13% of their mean size.", "sites": [{"height_ang": 0.0, "segregation_energy_eV": {"r2SCAN": -0.063, "PBEsol": -0.061, "RPBE": -0.055}, "r2SCAN": {"without_the_guest": {"stacking": "hexagonal", "neighbours_ang": "6 Pt at 2.787, 6 Pt at 2.808", "bader_charge_e": -0.01}, "neighbours_ang": "6 Pt at 2.733, 6 Pt at 2.748", "move_off_the_site_ang": 0.0, "bader_charge_e": 1.52, "segregation_on_the_coarser_mesh_eV": -0.058}}, {"height_ang": -2.3, "segregation_energy_eV": {"r2SCAN": -0.007, "PBEsol": -0.024, "RPBE": -0.014}, "r2SCAN": {"without_the_guest": {"stacking": "cubic", "neighbours_ang": "9 Pt at 2.786, 3 Pt at 2.808", "bader_charge_e": 0.0}, "neighbours_ang": "12 Pt at 2.741", "move_off_the_site_ang": 0.03, "bader_charge_e": 1.53, "segregation_on_the_coarser_mesh_eV": 0.0}}, {"height_ang": -4.57, "segregation_energy_eV": {"r2SCAN": -0.031}, "r2SCAN": {"without_the_guest": {"stacking": "cubic", "neighbours_ang": "12 Pt at 2.786", "bader_charge_e": 0.0}, "neighbours_ang": "3 Pt at 2.724, 3 Pt at 2.736, 6 Pt at 2.741", "move_off_the_site_ang": 0.01, "bader_charge_e": 1.53, "segregation_on_the_coarser_mesh_eV": -0.033}}, {"height_ang": -6.85, "segregation_energy_eV": {"r2SCAN": -0.023}, "r2SCAN": {"without_the_guest": {"stacking": "cubic", "neighbours_ang": "12 Pt at 2.787", "bader_charge_e": 0.0}, "neighbours_ang": "6 Pt at 2.730, 6 Pt at 2.741", "move_off_the_site_ang": 0.0, "bader_charge_e": 1.53, "segregation_on_the_coarser_mesh_eV": -0.019}}, {"height_ang": -9.12, "role": "the reference", "stands_at_eV": 0.0, "r2SCAN": {"without_the_guest": {"stacking": "cubic", "neighbours_ang": "12 Pt at 2.787", "bader_charge_e": 0.0}, "neighbours_ang": "6 Pt at 2.730, 6 Pt at 2.741", "move_off_the_site_ang": 0.0, "bader_charge_e": 1.53}}], "change_in_the_fault's_energy_for_each_percent_of_those_sites_mJ_per_m2": {"about": "It's an estimate for dilute guests spread at random, with no segregation. One part sums the energies on the 5 atomic planes of Pt nearest the fault, and is uncertain by about 2.7, from the reference alone. The other is from the fault's own stress, as each per cent changes the lattice by −0.002%, taken as alike along all axes.", "r2SCAN": -3.3, "its_parts": {"from_the_sites": -3.3, "from_the_lattice": 0.0}}, "relaxation_volume_at_the_reference_from_the_cell's_pressure_r2SCAN_ang3": -0.1, "clean_fault_r2SCAN": {"energy_mJ_per_m2": 163, "expansion_along_the_normal_ang": 0.04, "volume_for_each_site_ang3": 15.34}, "perfect_crystal_r2SCAN": {"space_group": "Fm-3m (225)", "unstrained_cell_to_which_the_indices_refer": {"a_ang": 3.942, "b_ang": 3.942, "c_ang": 3.942, "alpha": 90.0, "beta": 90.0, "gamma": 90.0}, "bulk_modulus_at_fixed_shape_and_sites_GPa": 271}, "structures_r2SCAN": {"about": "The atoms are those nearest the guest, in Å from it, with z along the fault's normal.", "cell_ang": [[8.361, -4.827, 0.0], [0.0, 9.655, 0.0], [0.0, 0.0, 36.49]], "at_a_height_of_0.0_ang": ["W 0.000 0.000 0.000", "Pt -1.367 0.789 -2.231", "Pt -1.367 0.789 2.231", "Pt 0.000 -1.578 -2.231", "Pt 0.000 -1.578 2.231", "Pt 1.367 0.789 -2.231", "Pt 1.367 0.789 2.231", "Pt 1.364 2.386 0.000", "Pt 2.748 -0.012 0.000", "Pt -1.384 -2.374 0.000", "Pt 1.384 -2.374 0.000", "Pt -2.748 -0.012 0.000", "Pt -1.364 2.386 0.000", "Pt -2.821 -1.629 -2.304", "Pt -2.821 -1.629 2.304", "Pt 2.821 -1.629 -2.304", "Pt 2.821 -1.629 2.304", "Pt 0.000 3.257 -2.304", "Pt 0.000 3.257 2.304", "Pt 4.166 2.405 0.000", "Pt 0.000 -4.811 0.000", "Pt -4.166 2.406 0.000", "Pt -1.396 -0.806 -4.536", "Pt -1.396 -0.806 4.536", "Pt 0.000 1.612 -4.536", "Pt 0.000 1.612 4.536", "Pt 1.396 -0.806 -4.536", "Pt 1.396 -0.806 4.536", "Pt 4.165 0.787 -2.299", "Pt 4.165 0.787 2.299"], "at_the_reference": ["W 0.000 0.000 0.000", "Pt 1.367 0.789 -2.227", "Pt -1.367 -0.789 2.227", "Pt 1.367 -0.789 2.227", "Pt 0.000 -1.579 -2.227", "Pt 0.000 1.579 2.227", "Pt -1.367 0.789 -2.227", "Pt 1.371 2.374 0.000", "Pt 2.741 0.000 0.000", "Pt -1.371 -2.374 0.000", "Pt 1.371 -2.374 0.000", "Pt -2.741 0.000 0.000", "Pt -1.371 2.374 0.000", "Pt 2.822 1.629 2.284", "Pt -2.822 -1.629 -2.284", "Pt 0.000 -3.258 2.284", "Pt 2.822 -1.629 -2.284", "Pt -2.822 1.629 2.284", "Pt 0.000 3.258 -2.284", "Pt 1.397 0.807 4.523", "Pt -1.397 -0.807 -4.523", "Pt 0.000 -1.613 4.523", "Pt 1.397 -0.807 -4.523", "Pt -1.397 0.807 4.523", "Pt 0.000 1.613 -4.523", "Pt -4.162 -0.785 2.270", "Pt 2.761 3.212 -2.270", "Pt -2.761 -3.212 2.270", "Pt 4.162 0.785 -2.270", "Pt -1.401 -3.997 -2.270"]}, "notes_on_the_results": {"doubts": ["The two farthest sites differ by 0.023 eV, or 37% of the largest energy near the fault, so the reference is that uncertain."]}, "run_times": ["r²SCAN relaxation of the perfect crystal, in the DFT code (1 atoms): 16 s on 8 vCPUs (AMD EPYC).", "r²SCAN relaxation of a fault, with single points of it and of the perfect crystal, in the DFT code, in which at least one calculation stopped for want of memory (16 atoms): 1,510 s on 16 vCPUs (Intel Xeon).", "a search of a guest's sites and forms on the learned potential PET-MAD (192 atoms): 75 s on 16 vCPUs (Intel Xeon).", "r²SCAN runs of the wide cell without a guest, in the DFT code (192 atoms): 188 s on 16 vCPUs (Intel Xeon 6975P-C).", "r²SCAN runs of the wide cell without a guest, in the DFT code (192 atoms): 38 s on one H100.", "r²SCAN relaxation and single point of a guest at one site, in the DFT code (192 atoms): 3,087 s on 32 vCPUs (AMD EPYC 9755).", "r²SCAN relaxation and single point of a guest at one site, in the DFT code, 4 runs (192 atoms): 97 to 111 s each on one H100.", "PBEsol search for the perfect crystal's volume, in the DFT code (1 atoms): 5 s on 8 vCPUs (AMD EPYC).", "PBEsol single points on r²SCAN's structures, in the DFT code, 3 runs (192 atoms): 941 to 1,154 s each on 16 vCPUs (AMD EPYC 9755, Intel Xeon, Intel Xeon 6975P-C).", "RPBE search for the perfect crystal's volume, in the DFT code (1 atoms): 5 s on 8 vCPUs (AMD EPYC).", "RPBE single points on r²SCAN's structures, in the DFT code, 3 runs (192 atoms): 729 to 1,322 s each on 16 vCPUs (Intel Xeon, Intel Xeon 6975P-C)."]}